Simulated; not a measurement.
{"formula": "SrNiPdO4", "space_group": "Imma", "property": "magnetic ordering temperature, exchange couplings and magnons", "method": {"name": "r²SCAN+U (U = 2.4 eV on Ni) fit to collinear orders' energies, with a classical Monte Carlo", "program": "The DFT code and UppASD 6.0.2", "known_error": "On oxides and fluorides with a U it was mostly too low, and came within a quarter of the measured ordering temperature for 7 of 9 in our first test but only 1 of 11 in a second, where it gave 0.1 to 2 times the measured one, and it was far too high for a ferromagnetic iodide."}, "notes": ["These values belong to the calculated collinear order, which may well not be the real one, and another order would have others.", "The couplings are from the energies of collinear orders, with the relaxed crystal held. 15 runs were made, in cells of up to 28 atoms. The k-meshes have 63 to 125 points.", "The model leaves out anisotropy, which can hold a collinear order against a small gain.", "The Curie–Weiss temperature is much rougher than an ordering temperature, and can have the wrong sign where couplings compete.", "A coupling's neighbours are the number of such pairs that an atom of its first site has, on average.", "With the same couplings, quantum spins S would have mean-field and Curie–Weiss temperatures (S + 1)/S times as large as these classical ones.", "With a U the couplings and magnons may still be too strong. Classical spins order too low, which can hide that in the temperature.", "The remaining notes are on the crystal's structure and ground state.", "In our tests on oxides of divalent Mn or Ni, the gap in r²SCAN with a U was mostly too narrow, by up to 1.8 eV.", "r²SCAN+U can choose the wrong magnetic order, or give one to a crystal that really has none."], "caution": "Some of these results are doubtful; see the notes after them.", "structure": {"cell": {"a": 6.095, "b": 6.147, "c": 9.713}, "sites": [["Sr", "4e", 0, 0.25, 0.6364], ["Ni", "4c", 0.25, 0.25, 0.25], ["Pd", "4a", 0, 0, 0], ["O", "8h", 0, 0.0273, 0.208], ["O", "8i", 0.213, 0.25, 0.0241]], "relaxed_in": "r²SCAN+U (U = 2.4 eV on Ni)", "starting_structure": "a calculated one from the Alexandria database"}, "values": {"curie_temperature_K": null, "mean_field_temperature_K": null, "curie_weiss_temperature_K": 9.5, "model_keeps_the_order": false, "magnon_bandwidth_meV": null, "mean_spins_with_what_they_induce_μB": {"Ni": 2.0}, "chief_couplings": [{"pair": "Ni–Ni", "distance_Å": 3.05, "neighbours": 2, "J_meV": 2.07}, {"pair": "Ni–Ni", "distance_Å": 5.75, "neighbours": 4, "J_meV": -0.19}, {"pair": "Ni–Ni", "distance_Å": 6.09, "neighbours": 2, "J_meV": -0.68}, {"pair": "Ni–Ni", "distance_Å": 6.15, "neighbours": 2, "J_meV": -0.1}, {"pair": "Ni–Ni", "distance_Å": 6.51, "neighbours": 4, "J_meV": 0.16}, {"pair": "Ni–Ni", "distance_Å": 6.51, "neighbours": 4, "J_meV": 0.01}]}, "ground_state": {"method": "r²SCAN+U", "program": "dft", "energy_above_hull_meV_per_atom": 102, "magnetic_order": "ferromagnetic", "kind_of_order_is_decided_in_this_method": false}, "notes_on_the_results": {"notes": ["They are fitted to E = −Σ J e·e over pairs of unit vectors, so a positive J favours parallel spins. There are 7 couplings, out to 6.9 Å, which take in those of longer bonds. Of the couplings, 1 is too small to tell from none, and taken as none. The fit misses the energies by 0.00 meV per spin, where those energies span 5.1 meV per spin. One of the orders lies 0.26 meV per spin below the calculated order.", "All of one atom's couplings add up to: Ni +2.46 meV.", "Cooled in UppASD, the model ends in a spiral with a period of about 9.1 Å, 0.37 meV per spin below this order. That gain is 23.1% of the cooled state's energy. In that state the Ni–Ni pairs at 3.05 Å that are parallel in this order have a mean cosine of +0.71, and the Ni–Ni pairs at 6.09 Å that are parallel in this order have a mean cosine of 0.00.", "In a classical Monte Carlo (UppASD) the cooled state orders at 1.8 K, against 12 K in mean field. Since that state isn't the collinear order that was calculated, neither of its temperatures is given as a value.", "The remaining notes are on the crystal's structure and ground state.", "The magnetic order is undecided, since the lowest states are too close to rank with confidence.", "The gap depends on the order: in r²SCAN+U and on the same k-points, another state, with opposed spins and no net moment, has a gap that is 0.13 eV wider."]}, "run_times": {"this_property": ["r²SCAN+U single point, 14 runs (spin-polarised): from 11 s (14 atoms, 5×5×5 k-mesh) to 47 s (28 atoms, 63 k-points) on 16 vCPUs, summing to 5.7 min.", "r²SCAN+U single point (14 atoms, 5×5×5 k-mesh, spin-polarised): 25 s on 4 vCPUs (AMD EPYC).", "UppASD, classical Heisenberg Monte Carlo temperature scan with the model's ground state (2 spins and 18 couplings per cell, supercells of some thousands of spins): 68 s on 16 vCPUs (AMD EPYC).", "Together these used 1.8 vCPU-hours."]}}